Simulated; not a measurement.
{"material": "Im-3m Cr(110) on P-3m1 TiS₂(0001)", "family": "metals on semiconductors and insulators", "design": {"substrate": "TiS2", "film": "Cr", "fit": 1}, "method": "One abrupt interface between two stoichiometric slabs in vacuum, at 0 K, with the film strained to the substrate. Indices are on the axes of each space group's standard setting. Each crystal was relaxed beforehand in r²SCAN+rVV10 in VASP. The learned potential PET-MAD ranked its faces and endings, and with D3 chose the arrangement, and but for magnetic metals and some other magnets set the film's thinning and inner displacements and each slab's far face, which DFT holds as they are. r²SCAN+rVV10 in our DFT code (PAW, 480 eV, dipole correction) relaxed up to 6 Å on each side of the interface, and the same atoms of each slab alone, for up to three pairs of endings. The values are those of the pair with the highest work of separation less the cost of its two cuts, which is the potential's less what the bare slabs gain in DFT. Band edges are those of the unstrained bulk crystals in HSE06, plus any spin–orbit shift from r²SCAN in VASP, lined up by the atoms' potentials in each slab's middle, and followed to the interface along any field there.", "check_against_measurements": {"summary": "The barriers were compared with published measurements on 249 pairs, whatever face was measured and with a pair's two barriers related by its measured gap, and were 0.45 eV off for electrons and 0.53 for holes (root mean square), with the largest misses on wide gaps. Their differences between two substrates under one metal beat predicting none, though for electrons only narrowly without the gaps of over 5 eV, but those between two metals on one substrate didn't: they were 0.44 eV off against 0.38, though 70% of those measured at 0.2 eV or more had the right sign. The works were compared with those of 62 pairs, mostly from liquid drops on ceramics or glass and then raised by 28% (the median by which the solid metals' calculated surface energies exceed their liquids' measured surface tensions), and were 0.76 J/m² too high on average, most of all on nitrides, SiC and diamond, and their differences were worse than predicting none (1.04 against 0.54 J/m²). The dipole is unchecked. Where two metals' barriers were calculated to differ by 0.65 eV or more, the measured difference was typically a third of that, so a ranking of metals is the calculation's, and may not hold in real contacts. The 25 electron barriers that were calculated at 0.6 eV or less, with 1.5 eV or more for holes, were 0.5 eV too low on average. About a fifth of the library was added after this comparison: most of its magnets, ordered alloys and semimetals, every crystal of over 24 atoms, and those with Pr, Nd or a noble gas. Eleven electron barriers with those metals, seven of them Cr's, were then 0.77 eV off, or 0.43 without Cr on BN, which was 2.2 eV too low. Three more were stopped unfinished.", "properties": {"electron barrier": {"bar": "missed, with an error in a change of substrate of 0.63 eV, against a bar of 0.40 and 1.31 for predicting no change", "least_change_taken_as_resolved": "0.65 eV"}, "hole barrier": {"bar": "missed, with an error in a change of substrate of 0.80 eV, against a bar of 0.40 and 1.71 for predicting no change", "least_change_taken_as_resolved": "0.8 eV"}}, "failed": {"a barrier's change between two metals on one substrate": "an error of 0.44 eV, against a bar of 0.40 and 0.38 for predicting no change", "work of separation": "an error in a change of 1.04 J/m², against a bar of 0.45 and 0.54 for predicting no change"}}, "known_limit": "Against measurements of liquid metals on crystals with a gap, this method's works of separation did worse than predicting no change. They are those of ideal, clean faces, and can be many times the measured ones, above all on diamond, SiC and nitrides.", "warnings": ["r²SCAN makes chromium's moments several times too large, and its real order is a spin-density wave, so these values needn't be real chromium's.", "Chromium's calculated lattice constant is 2.3% over the measured one, so the strains aren't real chromium's.", "Nothing tests how far the two crystals would react in time, or whether this interface could be grown. Other faces, endings or oxygen contents can give very different values."], "caution": "Some of these results are doubtful; see the notes after them.", "substrate": {"formula": "TiS2", "space_group": "P-3m1", "lattice_lengths_A": [3.412, 3.412, 5.724], "face": "(0001)", "cells_in_the_ending": 1, "outer_planes_before_relaxing": "S, Ti at 1.4 Å, S at 2.8 Å", "on_the_relaxed_bare_face": "each element's outermost atom lies at a depth of 0.0 Å for S and 1.4 Å for Ti", "hse06_gap_eV": 0.61, "r2scan_rvv10_gap_without_spin_orbit_coupling_eV": 0.12, "spin_orbit_coupling_included": false, "bare_ionisation_energy_eV": 6.28, "bare_electron_affinity_eV": 5.67}, "film": {"formula": "Cr", "space_group": "Im-3m", "lattice_lengths_A": [2.951, 2.951, 2.951], "face": "(110)", "cells_in_the_ending": 1, "outer_planes_before_relaxing": "Cr₂, Cr₂ at 2.1 Å", "space_group_note": "The group is that without the spins. The cell was relaxed in a magnetic order of lower symmetry.", "note": "The lattice lengths are the unstrained crystal's, and the bare levels the strained film's.", "bare_work_function_eV": 4.68}, "fit": "4 cells of Cr(110) on 5 of TiS₂(0001), with [001] along [1-100], in 50.4 Å² and 108 atoms; the film is strained by +2.2% and +0.1% in the plane and −1.3% along its normal", "values": {"electron_barrier_eV": 0.23, "hole_barrier_eV": 0.38, "work_of_separation_J_per_m2": 2.38, "shortest_distance_across_A": 2.28, "interface_dipole_eV": -1.22}, "standard_errors": {"electron_barrier_eV": 0.2, "hole_barrier_eV": 0.2, "interface_dipole_eV": 0.2}, "definitions": {"electron_barrier_eV": "The substrate's conduction edge less the Fermi level.", "hole_barrier_eV": "The Fermi level less the substrate's valence edge.", "work_of_separation_J_per_m2": "The energy to part the interface into two relaxed slabs, with the film still strained.", "shortest_distance_across_A": "The shortest distance between an atom of the substrate and one of the film.", "interface_dipole_eV": "How far joining raises the film's levels against the substrate's, from where a common vacuum level puts them.", "standard_errors": "Rough allowances for tied endings, a field in a slab, charge in r²SCAN's bands or a semimetal's gap on the k-mesh. They aren't statistical, and leave out the method's own error."}, "search": ["the learned potential PET-MAD, with D3's dispersion, relaxed 32 placings, and has a work of separation of 3.42 J/m² for this one", "TiS₂ ends, before relaxing and in one cell of its face, in S, Ti at 1.4 Å, S at 2.8 Å", "Cr ends, before relaxing and in one cell of its face, in Cr₂, Cr₂ at 2.1 Å", "the potential has no spin, and was given V in place of Cr", "in the search, magnetic Cr kept its bulk's structure throughout"], "other_endings": [], "bonding": "shortest distance across 2.28 Å (Cr–S, the film's atom first); contacts within 1.17 times their covalent radii and 0.7 Å of both atoms' shortest: Cr–S 25.8 per nm² at 2.28–2.75 Å", "magnetism": ["bulk Cr is antiferromagnetic, with 2.7 µB on Cr, which came lowest from 3 collinear starts in VASP's r²SCAN before it was relaxed, by 293 meV for each magnetic atom; longer and non-collinear orders weren't tried, and the real crystal's may differ", "in our DFT code's spheres, which differ from VASP's, its magnetic atoms nearest the interface have 2.7 to 2.9 µB on Cr, against 3.1 µB on Cr at the bare face; inside the slab they have 2.5 µB on Cr", "Cr's cells are counted as magnetic ones, and its slab's moments needn't cancel", "with spins started as in the bulk, the joined cell has −2.0 µB, and its parts 0.0"], "moments_of_the_structures_atoms_bohr_magnetons": [0.0, 0.0, 0.0, 0.0, 0.0, -0.0, -0.0, 0.0, -0.0, 0.0, -0.4, 0.01, 0.0, 0.0, 0.0, 0.0, 0.0, -0.0, -0.0, 0.0, 0.0, 0.0, -0.22, -0.03, 0.0, 0.0, 0.0, 0.0, 0.0, -0.0, -0.0, 0.0, 0.0, 0.0, -0.2, 0.02, 0.0, 0.0, 0.0, 0.0, 0.0, -0.0, -0.0, 0.0, -0.0, 0.0, -0.41, 0.01, 0.0, 0.0, 0.0, 0.0, 0.0, -0.0, -0.0, 0.0, 0.0, 0.0, -0.21, 0.02, 3.06, -3.06, 2.56, -2.56, 2.54, -2.54, 2.55, -2.55, 2.53, -2.48, 2.72, -2.89, 3.06, -3.06, 2.56, -2.56, 2.54, -2.54, 2.53, -2.55, 2.58, -2.42, 2.68, -2.92, 3.06, -3.06, 2.56, -2.56, 2.54, -2.54, 2.58, -2.55, 2.58, -2.46, 2.69, -2.92, 3.06, -3.06, 2.56, -2.56, 2.54, -2.54, 2.53, -2.55, 2.53, -2.42, 2.68, -2.89], "structure": {"cell_A": [[0.0, 5.91, 0.0], [-8.53, -2.955, 0.0], [0.0, 0.0, 46.08]], "symbols": "S Ti S S Ti S S Ti S S Ti S S Ti S S Ti S S Ti S S Ti S S Ti S S Ti S S Ti S S Ti S S Ti S S Ti S S Ti S S Ti S S Ti S S Ti S S Ti S S Ti S Cr Cr Cr Cr Cr Cr Cr Cr Cr Cr Cr Cr Cr Cr Cr Cr Cr Cr Cr Cr Cr Cr Cr Cr Cr Cr Cr Cr Cr Cr Cr Cr Cr Cr Cr Cr Cr Cr Cr Cr Cr Cr Cr Cr Cr Cr Cr Cr", "substrate_atoms": 60, "positions_from_the_learned_potential_A": [[-5.12, 0.98, 6.89], [-6.83, -0.01, 8.3], [-6.83, 1.97, 9.71], [-5.12, 0.98, 12.62], [-6.82, 0.0, 14.02], [-6.82, 1.97, 15.43], [-5.12, 0.98, 18.34], [-6.82, 0.0, 19.75], [-6.82, 1.97, 21.15], [-5.16, 0.94, 24.05], [-6.84, 0.02, 25.55], [-6.56, 2.04, 26.96], [-1.71, 0.98, 6.89], [-3.42, -0.01, 8.3], [-3.41, 1.97, 9.71], [-1.71, 0.98, 12.62], [-3.41, 0.0, 14.02], [-3.41, 1.97, 15.43], [-1.71, 0.98, 18.34], [-3.41, 0.0, 19.75], [-3.41, 1.97, 21.15], [-1.65, 0.94, 24.05], [-3.41, -0.01, 25.38], [-3.4, 2.03, 26.67], [-3.41, 3.93, 6.89], [-5.12, 2.94, 8.3], [-5.12, -0.99, 9.71], [-3.41, 3.94, 12.62], [-5.12, 2.96, 14.02], [-5.12, -0.98, 15.43], [-3.41, 3.94, 18.34], [-5.12, 2.96, 19.75], [-5.12, -0.98, 21.15], [-3.4, 3.99, 23.96], [-5.11, 2.95, 25.27], [-5.08, -0.98, 27.06], [-6.83, -1.98, 6.89], [-0.0, 5.9, 8.3], [-0.0, 1.97, 9.71], [-6.82, -1.97, 12.62], [0.0, 0.0, 14.02], [-8.53, -0.98, 15.43], [-6.82, -1.97, 18.34], [0.0, 0.0, 19.75], [-8.53, -0.98, 21.15], [-6.88, -1.9, 24.12], [-8.49, -2.94, 25.54], [-0.24, 2.04, 26.95], [-0.0, 3.93, 6.89], [-1.71, 2.94, 8.3], [-1.71, 4.92, 9.71], [-0.0, 3.94, 12.62], [-1.71, 2.96, 14.02], [-1.71, 4.93, 15.43], [-0.0, 3.94, 18.34], [-1.71, 2.96, 19.75], [-1.71, 4.93, 21.15], [-8.46, 1.05, 24.12], [-1.69, 2.94, 25.26], [-1.73, 4.93, 27.07], [-1.27, 4.93, 39.19], [-3.41, 3.45, 39.19], [-3.41, -0.98, 37.13], [-1.27, 3.45, 37.13], [-1.27, 4.93, 35.07], [-3.41, 3.45, 35.07], [-3.41, -0.98, 33.01], [-1.27, 3.45, 33.01], [-1.27, 4.93, 30.95], [-3.41, 3.45, 30.95], [-3.41, -0.98, 28.89], [-1.27, 3.45, 28.89], [-5.54, 1.97, 39.19], [-7.67, 0.49, 39.19], [-7.67, 1.97, 37.13], [-5.54, 0.49, 37.13], [-5.54, 1.97, 35.07], [-7.67, 0.49, 35.07], [-7.67, 1.97, 33.01], [-5.54, 0.49, 33.01], [-5.54, 1.97, 30.95], [-7.67, 0.49, 30.95], [-7.67, 1.97, 28.89], [-5.54, 0.49, 28.89], [-1.27, 1.97, 39.19], [-3.41, 0.49, 39.19], [-3.41, 1.97, 37.13], [-1.27, 0.49, 37.13], [-1.27, 1.97, 35.07], [-3.41, 0.49, 35.07], [-3.41, 1.97, 33.01], [-1.27, 0.49, 33.01], [-1.27, 1.97, 30.95], [-3.41, 0.49, 30.95], [-3.41, 1.97, 28.89], [-1.27, 0.49, 28.89], [-5.54, -0.98, 39.19], [-7.67, -2.46, 39.19], [-7.67, -0.98, 37.13], [-5.54, 3.45, 37.13], [-5.54, -0.98, 35.07], [-7.67, -2.46, 35.07], [-7.67, -0.98, 33.01], [-5.54, 3.45, 33.01], [-5.54, -0.98, 30.95], [-7.67, -2.46, 30.95], [-7.67, -0.98, 28.89], [-5.54, 3.45, 28.89]], "relaxed_positions_A": [[-5.12, 0.98, 6.89], [-6.83, -0.01, 8.3], [-6.83, 1.97, 9.71], [-5.12, 0.98, 12.62], [-6.82, 0.0, 14.02], [-6.82, 1.97, 15.43], [-5.12, 0.98, 18.34], [-6.82, 0.0, 19.75], [-6.82, 1.97, 21.15], [-5.15, 0.97, 24.0], [-6.85, 0.04, 25.46], [-6.73, 2.03, 26.92], [-1.71, 0.98, 6.89], [-3.42, -0.01, 8.3], [-3.41, 1.97, 9.71], [-1.71, 0.98, 12.62], [-3.41, 0.0, 14.02], [-3.41, 1.97, 15.43], [-1.71, 0.98, 18.34], [-3.41, 0.0, 19.75], [-3.41, 1.97, 21.15], [-1.66, 0.97, 23.99], [-3.4, -0.01, 25.29], [-3.4, 1.96, 26.72], [-3.41, 3.93, 6.89], [-5.12, 2.94, 8.3], [-5.12, -0.99, 9.71], [-3.41, 3.94, 12.62], [-5.12, 2.96, 14.02], [-5.12, -0.98, 15.43], [-3.41, 3.94, 18.34], [-5.12, 2.96, 19.75], [-5.12, -0.98, 21.15], [-3.4, 3.93, 23.96], [-5.13, 2.94, 25.31], [-5.03, -0.98, 26.96], [-6.83, -1.98, 6.89], [-0.0, 5.9, 8.3], [-0.0, 1.97, 9.71], [-6.82, -1.97, 12.62], [0.0, 0.0, 14.02], [-8.53, -0.98, 15.43], [-6.82, -1.97, 18.34], [0.0, 0.0, 19.75], [-8.53, -0.98, 21.15], [-6.84, -1.93, 24.06], [-8.49, -2.92, 25.46], [-0.08, 2.03, 26.92], [-0.0, 3.93, 6.89], [-1.71, 2.94, 8.3], [-1.71, 4.92, 9.71], [0.0, 3.94, 12.62], [-1.71, 2.96, 14.02], [-1.71, 4.93, 15.43], [0.0, 3.94, 18.34], [-1.71, 2.96, 19.75], [-1.71, 4.93, 21.15], [-8.5, 1.03, 24.05], [-1.68, 2.93, 25.31], [-1.78, 4.94, 26.95], [-1.27, 4.93, 39.26], [-3.41, 3.45, 39.26], [-3.41, -0.98, 37.2], [-1.27, 3.45, 37.2], [-1.27, 4.93, 35.14], [-3.41, 3.45, 35.14], [-3.41, -0.98, 33.05], [-1.28, 3.45, 33.06], [-1.29, 4.93, 30.97], [-3.41, 3.46, 30.96], [-3.4, -0.95, 28.83], [-1.27, 3.44, 28.85], [-5.54, 1.98, 39.26], [-7.67, 0.5, 39.26], [-7.67, 1.98, 37.2], [-5.54, 0.5, 37.2], [-5.54, 1.98, 35.14], [-7.67, 0.5, 35.14], [-7.67, 1.98, 33.06], [-5.53, 0.5, 33.06], [-5.53, 1.98, 31.0], [-7.68, 0.5, 31.0], [-7.7, 1.99, 29.02], [-5.58, 0.49, 28.89], [-1.27, 1.98, 39.26], [-3.41, 0.5, 39.26], [-3.41, 1.98, 37.2], [-1.27, 0.5, 37.2], [-1.27, 1.98, 35.14], [-3.41, 0.5, 35.14], [-3.41, 1.98, 33.06], [-1.28, 0.5, 33.06], [-1.28, 1.98, 30.99], [-3.41, 0.49, 30.97], [-3.41, 1.97, 29.0], [-1.23, 0.49, 28.89], [-5.54, -0.98, 39.26], [-7.67, -2.46, 39.26], [-7.67, -0.98, 37.2], [-5.54, 3.45, 37.2], [-5.54, -0.98, 35.14], [-7.67, -2.46, 35.14], [-7.67, -0.98, 33.06], [-5.53, 3.45, 33.06], [-5.52, -0.98, 30.97], [-7.66, -2.46, 31.01], [-7.64, -0.97, 29.02], [-5.54, 3.44, 28.85]], "largest_force_eV_per_A": 0.059}, "notes_on_the_results": {"warnings": ["The Fermi level has reached r²SCAN's own conduction band, whose carriers hold it back, so the barriers are less sure. The edges are read just behind the relaxed atoms."]}, "run_times": ["structure search with the learned potential PET-MAD and D3 (108 atoms): 95 s on 16 vCPUs (AMD EPYC).", "r²SCAN+rVV10 potentials and edges of a bulk crystal in our DFT code (3 atoms): 9 s on 16 vCPUs (Intel Xeon).", "HSE06 band edges of a bulk crystal in our DFT code (3 atoms): 12 s on 16 vCPUs (Intel Xeon).", "r²SCAN+rVV10 relaxation of a slab in our DFT code, 3 runs (48 to 108 atoms): 19 to 1,118 s each on 16 vCPUs (AMD EPYC, Intel Xeon).", "r²SCAN+rVV10 single point of a slab in our DFT code (108 atoms): 263 s on 60 vCPUs (Intel Xeon).", "r²SCAN+rVV10 single point of a slab in our DFT code, 2 runs (48 to 60 atoms): 39 to 53 s each on 16 vCPUs (AMD EPYC, Intel Xeon)."]}